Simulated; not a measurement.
{"formula": "Hf2TaB6", "space_group": "P6/mmm", "property": "electric field gradients and quadrupole couplings", "method": {"name": "r²SCAN", "program": "dft", "known_error": "In our tests on 74 crystals, 83 quadrupole couplings of various elements lay typically 10% from the measured ones, and within 25% four times in five, though small ones can be far off."}, "notes": ["The gradients are for atoms at rest. Vzz is the tensor's principal value of largest size. A coupling is the size of eQVzz/h, for the isotope's tabulated quadrupole moment Q (Stone, IAEA, INDC(NDS)-0833, 2021).", "Spin–orbit coupling is left out, which can move the gradients at and beside Hf and Ta. In our tests it moved some heavy elements' by next to nothing, and Bi's in Bi₂Se₃ by over half."], "caution": "Some of these results are doubtful; see the notes after them.", "values": {"sites": {"Hf": {"Vzz_1e21_V_per_m2": 8.81, "asymmetry": 0.0, "isotope": "177Hf", "quadrupole_coupling_size_MHz": 718, "highest_NQR_line_MHz": 154}, "Ta": {"Vzz_1e21_V_per_m2": 13.0, "asymmetry": 0.0, "isotope": "181Ta", "quadrupole_coupling_size_MHz": 999, "highest_NQR_line_MHz": 214}, "B": {"Vzz_1e21_V_per_m2": -0.15, "asymmetry": 0.42, "Vzz_axis": "at right angles to c", "isotope": "11B", "quadrupole_coupling_size_MHz": 0.148, "highest_NQR_line_MHz": 0.076}}}, "structure": {"cell": {"a": 5.401, "c": 3.416}, "sites": [["Hf", "2c", "1/3", "2/3", 0], ["Ta", "1a", 0, 0, 0], ["B", "6k", 0.3315, 0, 0.5]], "relaxed_in": "r²SCAN", "starting_structure": "a calculated one from the Alexandria database"}, "ground_state": {"method": "r²SCAN", "program": "dft", "energy_above_hull_meV_per_atom": 15, "magnetic_order": "none"}, "notes_on_the_results": {"notes": ["By Löwdin's projections, B's p orbital along the axis of Vzz holds 0.85 electrons, and the two across it 0.88 each on average. These counts move charge from anions to cations, so they compare only between sites with like neighbours, and to about 0.03 electron. In our tests an imbalance of under 0.2 electron followed the gradient poorly.", "At Hf and Ta, a coarser mesh of k-points may change the gradient by up to a quarter, or by 0.04 × 10²¹ V/m² where it is small."]}, "run_times": {"this_property": ["r²SCAN single point with electric field gradients (9 atoms, 5,400 k-points): 12 s on 16 vCPUs (AMD EPYC).", "r²SCAN single point with electric field gradients (9 atoms, 2,736 k-points): 19 s on 4 vCPUs (AMD EPYC).", "r²SCAN single point (9 atoms, 1,215 k-points): 15 s on 4 vCPUs (AMD EPYC).", "Together these used 5.5 vCPU-minutes."]}}